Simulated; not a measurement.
{"formula": "KTlMgF4", "space_group": "I4mm", "property": "effective masses", "method": {"name": "r²SCAN without spin–orbit coupling or phonons, as the bare bands' conductivity masses, averaged over each edge's carriers at 300 K", "program": "The DFT code and BoltzTraP2 26.3.1", "known_error": "Without spin–orbit coupling, masses in compounds of Tl, Pb, Bi, Po or At can be far off, and in our tests on two lead chalcogenides were about four times the measured ones or more."}, "notes": ["A carrier's mass is the harmonic mean over directions.", "The distance to the next band is the least at one k-point, among the states within 0.1 eV of the edge.", "Spin–orbit coupling on its heavy atoms can change the masses markedly.", "Values are capped at 50 mₑ. A heavier mass is only rough, and the interpolation's noise can make it far too light.", "Coordinates of k are in the reciprocal axes of the conventional cell.", "The remaining notes are on the crystal's structure and ground state.", "Without spin–orbit coupling, the gap in r²SCAN of a halide of Tl or Pb is typically about 10% too narrow.", "With spin–orbit coupling a gap in r²SCAN is usually too narrow, so it needn't be nearer the real one than the gap without."], "values": {"electron_mass_mₑ": 0.61, "electron_masses_by_direction_mₑ": {"in the ab plane": 0.41, "along c": "over 50"}, "electron_density_of_states_mass_mₑ": 3.1, "effective_density_of_conduction_states_at_300_K_per_cm3": 1.4e+20, "conduction_bottom_at": "zone-boundary point k = (0.5, 0, 0.5)", "distance_to_the_next_conduction_band_eV": 1.65, "hole_mass_mₑ": 1.2, "hole_masses_by_direction_mₑ": {"in the ab plane": 0.79, "along c": "over 50"}, "hole_density_of_states_mass_mₑ": 4.8, "effective_density_of_valence_states_at_300_K_per_cm3": 2.6e+20, "valence_top_at": "zone-boundary point k = (0.5, 0, 0.5)", "distance_to_the_next_valence_band_eV": 1.8}, "structure": {"cell": {"a": 3.995, "c": 13.627}, "sites": [["K", "2a", 0, 0, 0], ["Tl", "2a", 0, 0, 0.299], ["Mg", "2a", 0, 0, 0.6462], ["F", "2a", 0, 0, 0.5011], ["F", "2a", 0, 0, 0.7934], ["F", "4b", 0, 0.5, 0.1448]], "relaxed_in": "r²SCAN", "starting_structure": "a calculated one from the Alexandria database"}, "ground_state": {"method": "r²SCAN", "program": "dft", "energy_above_hull_meV_per_atom": 33, "magnetic_order": "none"}, "notes_on_the_results": {"notes": ["Electrons, whose edge lies at the zone-boundary point k = (0.5, 0, 0.5): 0.41 mₑ in the ab plane and 1800 along c, with a harmonic mean of 0.61. Their density-of-states mass, with all bands and valleys, is 3.11 mₑ. At the edge's own wavevector, the next band lies 1.81 eV higher. Among the states within 0.1 eV of the edge, that vertical distance falls to about 1.65 eV.", "Holes, whose edge lies at the zone-boundary point k = (0.5, 0, 0.5): 0.79 mₑ in the ab plane and 240 along c, with a harmonic mean of 1.19. Their density-of-states mass, with all bands and valleys, is 4.78 mₑ. At the edge's own wavevector, the next band lies 1.93 eV lower. Among the states within 0.1 eV of the edge, that vertical distance falls to about 1.80 eV."]}, "run_times": {"this_property": ["r²SCAN single point with band energies, 5 runs (7 atoms, 100 k-points): from 6 s (bands at 2 k-points) to 30 s (bands at 254 k-points) on 4 vCPUs (Intel Xeon), summing to 71 s.", "r²SCAN single point with band energies, 2 runs (7 atoms, 100 k-points, bands at 320 k-points): 9 s each on 16 vCPUs (Intel Xeon).", "BoltzTraP2, band interpolation and Boltzmann transport (7 atoms, 2 bands, 661 irreducible k-points): 22 s on 4 vCPUs (AMD EPYC).", "Together these used 11 vCPU-minutes."]}}